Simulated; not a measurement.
{"formula": "YScAg4", "space_group": "P4/mmm", "property": "orbital make-up of the electronic states", "method": {"name": "r²SCAN, with Löwdin's projections of the states", "program": "our DFT code", "known_error": "In our tests on 61 crystals, our DFT code and VASP agreed within 0.05 eV on a centre and 1 point on a share nine times in ten, but another choice of orbitals often changes a share by 10 to 60% of itself, and typically moves a centre by 0.1 eV, or by 0.3 for an early metal's d and 0.7 for a metal's p."}, "notes": ["Our DFT code projects the states on free atoms' orbitals, made orthogonal by Löwdin's method, and our own script averages over energy, so counts and shares are approximate.", "A shell's centre is the mean energy of the middle 80% of its filled states, over all its element's atoms, and its marks are the means around their 10% and 90% points. Its count includes its share of the bonds, so a formally empty shell has one too.", "Energies are from the Fermi level, and states are counted down to −12 eV, or −17 for Y 4d and Sc 3d. A shell may have gaps between its marks, so its centre is a mean and needn't be a level. Weight in a distant band can pull a mark far out, and the centre too.", "Densities of states are of both spins, and are converged to about 5%, except beside narrow peaks and in dips. Those at the Fermi level are averaged over about 0.1 eV, so beside a steep edge they take in its tail.", "The rest of the states lies in shells that aren't named, such as most elements' outer s, or in no orbital, as between the atoms. Most metals' empty p shells aren't projected on, so their neighbours' counts and shares take in part of that weight.", "The d shells of Y and Sc are wide enough to take in part of the neighbours' states, so their weight in the filled states and at the Fermi level can be too high."], "values": {"filled_shells": {"Y 4d": {"electrons_per_atom": 2.3, "centre_eV": -2.19, "lower_mark_eV": -5.7, "upper_mark_eV": -0.4}, "Sc 3d": {"electrons_per_atom": 1.9, "centre_eV": -1.93, "lower_mark_eV": -5.7, "upper_mark_eV": -0.3}, "Ag 4d": {"electrons_per_atom": 9.8, "centre_eV": -5.22, "lower_mark_eV": -6.0, "upper_mark_eV": -4.3}}, "states_at_the_fermi_level_per_eV_per_atom": 0.39, "mean_states_per_eV_per_atom_in_ranges_from_the_fermi_level": {"−1.5 to 0 eV": 0.42, "−0.3 to 0 eV": 0.37, "0 to 0.3 eV": 0.41, "0 to 1.5 eV": 0.55}, "shares_at_the_fermi_level_percent": {"Sc 3d": 30, "Y 4d": 27, "Ag 4d": 4, "the rest": 39}, "states_at_the_fermi_level_per_eV_per_atom_of_its_element": {"Y 4d": 0.63, "Sc 3d": 0.7, "Ag 4d": 0.024}}, "structure": {"cell": {"a": 3.617, "c": 9.122}, "sites": [["Y", "1a", 0, 0, 0], ["Sc", "1d", 0.5, 0.5, 0.5], ["Ag", "2g", 0, 0, 0.34], ["Ag", "2h", 0.5, 0.5, 0.1813]], "relaxed_in": "r²SCAN", "starting_structure": "a calculated one from the Open Quantum Materials Database"}, "ground_state": {"method": "r²SCAN", "program": "our DFT code", "energy_above_hull_meV_per_atom": 10, "magnetic_order": "none"}, "notes_on_the_results": {"notes": ["Within 1.5 eV of the Fermi level the density of states, per eV and atom and averaged over about 0.1 eV, is highest (1.42) at the upper end of that range. Within 1.5 eV of the Fermi level it is lowest (0.25) at +0.50 eV."]}, "run_times": {"this_property": ["Our DFT code, r²SCAN single point with density of states (6 atoms, 400 k-points, 2,592-point k-mesh for the density of states): 34 s on 4 vCPUs (AMD EPYC)."]}}